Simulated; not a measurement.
{"material": "amorphous Nb₀.₆Si₀.₄O₂.₃ on 4H-SiC", "family": "amorphous insulators on GaN and silicon carbide", "design": {"channel": "4H-SiC", "host": "Nb", "guest": "Si", "share": 0.4, "nitrogen": 0}, "what": "one periodic stack of amorphous Nb₀.₆Si₀.₄O₂.₃ and 4H-SiC(0001), with two interfaces", "formula": "Nb18C120H24O81Si132", "method": "Quenched from the melt with the learned potential PET-MAD, and partly relaxed in r²SCAN with the channel's inner planes held. The barriers use this stack's line-up, HSE06 edges for the channel, and dielectric-dependent PBE0 edges for the vibrating glass. The channel is two mirrored halves, whose backs are capped with hydrogen and face each other across a gap.", "check_against_measurements": {"summary": "Barriers for holes were compared with 18 photoemission values from three groups, mostly of simple oxides on GaN. A change of insulator within one group's values was 0.63 eV off, against 1.03 eV for predicting no change, but among the metal oxides alone it was hardly better than predicting no change. Barriers for electrons failed the same check (1.6 eV off, no better than no change), and oxynitrides, the interface's own dipole and the other properties are unchecked.", "properties": {"barrier for holes": {"bar": "missed, with an error in a change of 0.63 eV, where 0.5 was allowed and predicting no change gives 1.03", "least_change_taken_as_resolved": "0.65 eV"}}, "failed": {"barrier for electrons": "an error in a change of 1.63 eV, against a bar of 0.50 and 1.60 for predicting no change"}}, "known_limit": "Against 12 measured cases on GaN and SiC, ten of this method's conduction edges were within about 0.8 eV, as often high as low. MgO's was about 3 eV too low, and that of an oxide of Al and Ti 1.5 eV too high. So a change in the barrier for electrons between insulators was no better than predicting none.", "caveats": ["By our own rule, a cell is partly crystallised if its cations' strongest Bragg peak is over half a perfect crystal's. Glassy ones have 0.15 to 0.4 of it, and some lie between.", "The hybrid's gaps of these glasses can miss those of real films by about 2 eV either way. Silica's is 9.9 eV against a measured 8.9 (Afanas'ev and Stesmans, 2000), and MgO's barriers on GaN are 2.3 eV for holes and 0.1 for electrons, against a measured 1.2 and 2.8 (Supardan and colleagues, 2019)."], "quench_ps": 13.8, "partly_crystallised": false, "strongest_bragg_peak_of_the_cations": 0.268, "barriers_ev": {"electrons": -0.392, "holes": 3.393}, "r2scan_gap_at_one_k_point_ev": 0.922, "largest_force_left_ev_angstrom": 0.422, "structure_from_learned_potential": {"lattice_angstrom": [[9.228, 5.328, 0.0], [-9.228, 5.328, 0.0], [0.0, 0.0, 48.863]], "sites_fractional": [["Si", 0.9978, 0.5073, 0.5601], ["Si", 0.168, 0.8379, 0.5597], ["Si", 0.9974, 0.9994, 0.5614], ["Si", 0.1616, 0.3384, 0.563], ["Si", 0.3319, 0.6728, 0.5622], ["Si", 0.3377, 0.1735, 0.5613], ["Si", 0.5009, 0.5006, 0.5616], ["Si", 0.6668, 0.8348, 0.5604], ["Si", 0.4991, 0.003, 0.5605], ["Si", 0.6667, 0.3379, 0.5611], ["Si", 0.8317, 0.6697, 0.5612], ["Si", 0.8373, 0.1691, 0.5621], ["C", 0.1675, 0.6701, 0.5474], ["C", 0.3342, 0.0049, 0.5472], ["C", 0.1647, 0.17, 0.55], ["C", 0.3319, 0.5033, 0.5503], ["C", 0.5001, 0.8352, 0.5482], ["C", 0.5014, 0.3369, 0.547], ["C", 0.6657, 0.6681, 0.5478], ["C", 0.8334, 0.0023, 0.5478], ["C", 0.669, 0.1692, 0.5494], ["C", 0.8311, 0.5045, 0.5476], ["C", 0.9994, 0.8348, 0.5481], ["C", 0.9983, 0.3377, 0.5482], ["Si", 0.1671, 0.6671, 0.5092], ["Si", 0.3336, 0.0012, 0.5092], ["Si", 0.1661, 0.1674, 0.5103], ["Si", 0.3328, 0.5005, 0.5104], ["Si", 0.4998, 0.8332, 0.5095], ["Si", 0.5004, 0.334, 0.5093], ["Si", 0.6664, 0.6664, 0.5094], ["Si", 0.8334, 0.0006, 0.5094], ["Si", 0.6672, 0.1671, 0.5099], ["Si", 0.8326, 0.5011, 0.5093], ["Si", 0.9997, 0.8334, 0.5094], ["Si", 0.9997, 0.3339, 0.5097], ["C", 0.1667, 0.5, 0.4965], ["C", 0.3333, 0.8333, 0.4965], ["C", 0.1667, 1.0, 0.4965], ["C", 0.3333, 0.3333, 0.4965], ["C", 0.5, 0.6667, 0.4965], ["C", 0.5, 0.1667, 0.4965], ["C", 0.6667, 0.5, 0.4965], ["C", 0.8333, 0.8333, 0.4965], ["C", 0.6667, 1.0, 0.4965], ["C", 0.8333, 0.3333, 0.4965], ["C", 0.0, 0.6667, 0.4965], ["C", 0.0, 0.1667, 0.4965], ["Si", 0.1667, 0.5, 0.4578], ["Si", 0.3333, 0.8333, 0.4578], ["Si", 0.1667, 1.0, 0.4578], ["Si", 0.3333, 0.3333, 0.4578], ["Si", 0.5, 0.6667, 0.4578], ["Si", 0.5, 0.1667, 0.4578], ["Si", 0.6667, 0.5, 0.4578], ["Si", 0.8333, 0.8333, 0.4578], ["Si", 0.6667, 1.0, 0.4578], ["Si", 0.8333, 0.3333, 0.4578], ["Si", 0.0, 0.6667, 0.4578], ["Si", 0.0, 0.1667, 0.4578], ["C", 0.1667, 0.6667, 0.4449], ["C", 0.3333, 0.0, 0.4449], ["C", 0.1667, 0.1667, 0.4449], ["C", 0.3333, 0.5, 0.4449], ["C", 0.5, 0.8333, 0.4449], ["C", 0.5, 0.3333, 0.4449], ["C", 0.6667, 0.6667, 0.4449], ["C", 0.8333, 0.0, 0.4449], ["C", 0.6667, 0.1667, 0.4449], ["C", 0.8333, 0.5, 0.4449], ["C", 0.0, 0.8333, 0.4449], ["C", 0.0, 0.3333, 0.4449], ["Si", 0.1667, 0.6667, 0.4062], ["Si", 0.3333, 0.0, 0.4062], ["Si", 0.1667, 0.1667, 0.4062], ["Si", 0.3333, 0.5, 0.4062], ["Si", 0.5, 0.8333, 0.4062], ["Si", 0.5, 0.3333, 0.4062], ["Si", 0.6667, 0.6667, 0.4062], ["Si", 0.8333, 0.0, 0.4062], ["Si", 0.6667, 0.1667, 0.4062], ["Si", 0.8333, 0.5, 0.4062], ["Si", 0.0, 0.8333, 0.4062], ["Si", 0.0, 0.3333, 0.4062], ["C", 1.0, 0.5, 0.3935], ["C", 0.1667, 0.8333, 0.3935], ["C", 0.0, 0.0, 0.3935], ["C", 0.1667, 0.3333, 0.3935], ["C", 0.3333, 0.6667, 0.3935], ["C", 0.3333, 0.1667, 0.3935], ["C", 0.5, 0.5, 0.3935], ["C", 0.6667, 0.8333, 0.3935], ["C", 0.5, 1.0, 0.3935], ["C", 0.6667, 0.3333, 0.3935], ["C", 0.8333, 0.6667, 0.3935], ["C", 0.8333, 0.1667, 0.3935], ["Si", 1.0, 0.5, 0.3547], ["Si", 0.1667, 0.8333, 0.3547], ["Si", 0.0, 0.0, 0.3547], ["Si", 0.1667, 0.3333, 0.3547], ["Si", 0.3333, 0.6667, 0.3547], ["Si", 0.3333, 0.1667, 0.3547], ["Si", 0.5, 0.5, 0.3547], ["Si", 0.6667, 0.8333, 0.3547], ["Si", 0.5, 1.0, 0.3547], ["Si", 0.6667, 0.3333, 0.3547], ["Si", 0.8333, 0.6667, 0.3547], ["Si", 0.8333, 0.1667, 0.3547], ["C", 0.1667, 0.6667, 0.3418], ["C", 0.3333, 0.0, 0.3418], ["C", 0.1667, 0.1667, 0.3418], ["C", 0.3333, 0.5, 0.3418], ["C", 0.5, 0.8333, 0.3418], ["C", 0.5, 0.3333, 0.3418], ["C", 0.6667, 0.6667, 0.3418], ["C", 0.8333, 0.0, 0.3418], ["C", 0.6667, 0.1667, 0.3418], ["C", 0.8333, 0.5, 0.3418], ["C", 0.0, 0.8333, 0.3418], ["C", 0.0, 0.3333, 0.3418], ["H", 0.1667, 0.6667, 0.3199], ["H", 0.3333, 0.0, 0.3199], ["H", 0.1667, 0.1667, 0.3199], ["H", 0.3333, 0.5, 0.3199], ["H", 0.5, 0.8333, 0.3199], ["H", 0.5, 0.3333, 0.3199], ["H", 0.6667, 0.6667, 0.3199], ["H", 0.8333, 0.0, 0.3199], ["H", 0.6667, 0.1667, 0.3199], ["H", 0.8333, 0.5, 0.3199], ["H", 0.0, 0.8333, 0.3199], ["H", 0.0, 0.3333, 0.3199], ["Si", 0.0012, 0.5041, 0.003], ["Si", 0.17, 0.842, 0.999], ["Si", 0.9981, 0.0057, 0.9988], ["Si", 0.1652, 0.3386, 0.0006], ["Si", 0.3335, 0.6684, 0.0004], ["Si", 0.3333, 0.1712, 0.0022], ["Si", 0.4953, 0.5031, 0.0], ["Si", 0.6702, 0.8373, 0.9997], ["Si", 0.4969, 0.0041, 0.9995], ["Si", 0.6661, 0.3352, 0.0012], ["Si", 0.8292, 0.6604, 0.9978], ["Si", 0.8368, 0.1717, 0.0003], ["C", 0.169, 0.6742, 0.0126], ["C", 0.333, 0.0033, 0.0142], ["C", 0.1649, 0.1704, 0.0127], ["C", 0.3313, 0.5024, 0.0139], ["C", 0.5012, 0.8373, 0.0117], ["C", 0.5005, 0.3386, 0.0132], ["C", 0.6668, 0.6676, 0.0118], ["C", 0.8335, 0.0039, 0.0133], ["C", 0.6665, 0.1677, 0.0123], ["C", 0.8325, 0.5015, 0.0138], ["C", 0.997, 0.8336, 0.0102], ["C", 0.9999, 0.3361, 0.0143], ["Si", 0.1676, 0.6687, 0.0515], ["Si", 0.3331, 0.0, 0.052], ["Si", 0.1658, 0.1671, 0.0515], ["Si", 0.333, 0.5002, 0.0519], ["Si", 0.5004, 0.8343, 0.051], ["Si", 0.5002, 0.3346, 0.0517], ["Si", 0.6671, 0.6668, 0.051], ["Si", 0.8334, 0.0007, 0.0515], ["Si", 0.6665, 0.1664, 0.0513], ["Si", 0.8329, 0.5006, 0.0519], ["Si", 0.9991, 0.833, 0.0504], ["Si", 1.0, 0.3333, 0.0522], ["C", 0.1667, 0.5, 0.0643], ["C", 0.3333, 0.8333, 0.0643], ["C", 0.1667, 1.0, 0.0643], ["C", 0.3333, 0.3333, 0.0643], ["C", 0.5, 0.6667, 0.0643], ["C", 0.5, 0.1667, 0.0643], ["C", 0.6667, 0.5, 0.0643], ["C", 0.8333, 0.8333, 0.0643], ["C", 0.6667, 1.0, 0.0643], ["C", 0.8333, 0.3333, 0.0643], ["C", 0.0, 0.6667, 0.0643], ["C", 0.0, 0.1667, 0.0643], ["Si", 0.1667, 0.5, 0.1031], ["Si", 0.3333, 0.8333, 0.1031], ["Si", 0.1667, 1.0, 0.1031], ["Si", 0.3333, 0.3333, 0.1031], ["Si", 0.5, 0.6667, 0.1031], ["Si", 0.5, 0.1667, 0.1031], ["Si", 0.6667, 0.5, 0.1031], ["Si", 0.8333, 0.8333, 0.1031], ["Si", 0.6667, 1.0, 0.1031], ["Si", 0.8333, 0.3333, 0.1031], ["Si", 0.0, 0.6667, 0.1031], ["Si", 0.0, 0.1667, 0.1031], ["C", 0.1667, 0.6667, 0.116], ["C", 0.3333, 0.0, 0.116], ["C", 0.1667, 0.1667, 0.116], ["C", 0.3333, 0.5, 0.116], ["C", 0.5, 0.8333, 0.116], ["C", 0.5, 0.3333, 0.116], ["C", 0.6667, 0.6667, 0.116], ["C", 0.8333, 0.0, 0.116], ["C", 0.6667, 0.1667, 0.116], ["C", 0.8333, 0.5, 0.116], ["C", 0.0, 0.8333, 0.116], ["C", 0.0, 0.3333, 0.116], ["Si", 0.1667, 0.6667, 0.1546], ["Si", 0.3333, 0.0, 0.1546], ["Si", 0.1667, 0.1667, 0.1546], ["Si", 0.3333, 0.5, 0.1546], ["Si", 0.5, 0.8333, 0.1546], ["Si", 0.5, 0.3333, 0.1546], ["Si", 0.6667, 0.6667, 0.1546], ["Si", 0.8333, 0.0, 0.1546], ["Si", 0.6667, 0.1667, 0.1546], ["Si", 0.8333, 0.5, 0.1546], ["Si", 0.0, 0.8333, 0.1546], ["Si", 0.0, 0.3333, 0.1546], ["C", 1.0, 0.5, 0.1674], ["C", 0.1667, 0.8333, 0.1674], ["C", 0.0, 0.0, 0.1674], ["C", 0.1667, 0.3333, 0.1674], ["C", 0.3333, 0.6667, 0.1674], ["C", 0.3333, 0.1667, 0.1674], ["C", 0.5, 0.5, 0.1674], ["C", 0.6667, 0.8333, 0.1674], ["C", 0.5, 1.0, 0.1674], ["C", 0.6667, 0.3333, 0.1674], ["C", 0.8333, 0.6667, 0.1674], ["C", 0.8333, 0.1667, 0.1674], ["Si", 1.0, 0.5, 0.2061], ["Si", 0.1667, 0.8333, 0.2061], ["Si", 0.0, 0.0, 0.2061], ["Si", 0.1667, 0.3333, 0.2061], ["Si", 0.3333, 0.6667, 0.2061], ["Si", 0.3333, 0.1667, 0.2061], ["Si", 0.5, 0.5, 0.2061], ["Si", 0.6667, 0.8333, 0.2061], ["Si", 0.5, 1.0, 0.2061], ["Si", 0.6667, 0.3333, 0.2061], ["Si", 0.8333, 0.6667, 0.2061], ["Si", 0.8333, 0.1667, 0.2061], ["C", 0.1667, 0.6667, 0.219], ["C", 0.3333, 0.0, 0.219], ["C", 0.1667, 0.1667, 0.219], ["C", 0.3333, 0.5, 0.219], ["C", 0.5, 0.8333, 0.219], ["C", 0.5, 0.3333, 0.219], ["C", 0.6667, 0.6667, 0.219], ["C", 0.8333, 0.0, 0.219], ["C", 0.6667, 0.1667, 0.219], ["C", 0.8333, 0.5, 0.219], ["C", 0.0, 0.8333, 0.219], ["C", 0.0, 0.3333, 0.219], ["H", 0.1667, 0.6667, 0.2409], ["H", 0.3333, 0.0, 0.2409], ["H", 0.1667, 0.1667, 0.2409], ["H", 0.3333, 0.5, 0.2409], ["H", 0.5, 0.8333, 0.2409], ["H", 0.5, 0.3333, 0.2409], ["H", 0.6667, 0.6667, 0.2409], ["H", 0.8333, 0.0, 0.2409], ["H", 0.6667, 0.1667, 0.2409], ["H", 0.8333, 0.5, 0.2409], ["H", 0.0, 0.8333, 0.2409], ["H", 0.0, 0.3333, 0.2409], ["O", 0.6724, 0.3903, 0.8251], ["O", 0.4496, 0.9035, 0.8861], ["O", 0.4784, 0.9836, 0.5937], ["Si", 0.9955, 0.2654, 0.6168], ["O", 0.0441, 0.182, 0.6395], ["Nb", 0.5066, 0.3462, 0.62], ["O", 0.5269, 0.8879, 0.8286], ["O", 0.5091, 0.2161, 0.754], ["O", 0.3654, 0.6189, 0.8553], ["O", 0.4508, 0.1075, 0.8404], ["O", 0.2013, 0.0499, 0.6504], ["O", 0.008, 0.5004, 0.7294], ["Si", 0.1088, 0.8657, 0.7554], ["O", 0.3273, 0.7667, 0.6979], ["O", 0.3601, 0.1929, 0.5937], ["O", 0.8109, 0.8488, 0.6403], ["Si", 0.0798, 0.6584, 0.7984], ["Si", 0.3289, 0.8486, 0.6062], ["O", 0.5437, 0.0163, 0.7793], ["O", 0.2916, 0.2615, 0.7438], ["O", 0.1962, 0.875, 0.9654], ["O", 0.376, 0.7337, 0.7524], ["O", 0.9862, 0.0177, 0.966], ["O", 0.2559, 0.742, 0.8013], ["O", 0.6055, 0.2134, 0.9024], ["O", 0.5862, 0.7988, 0.6877], ["O", 0.4263, 0.2871, 0.8719], ["O", 0.9075, 0.23, 0.9135], ["Nb", 0.7891, 0.2872, 0.8928], ["O", 0.4658, 0.6861, 0.9158], ["O", 0.5086, 0.4918, 0.5946], ["O", 0.6727, 0.044, 0.6678], ["O", 0.5677, 0.0347, 0.726], ["O", 0.0305, 0.7544, 0.7809], ["Nb", 0.5416, 0.0166, 0.8547], ["O", 0.831, 0.6893, 0.5956], ["O", 0.3998, 0.0336, 0.6821], ["O", 0.1596, 0.3575, 0.9669], ["O", 0.6885, 0.8451, 0.9665], ["O", 0.1924, 0.4578, 0.7513], ["Nb", 0.8999, 0.0266, 0.7418], ["O", 0.1955, 0.2304, 0.6855], ["O", 0.3262, 0.8824, 0.6384], ["O", 0.8756, 0.9839, 0.7008], ["O", 0.3388, 0.361, 0.9211], ["O", 0.9883, 0.5254, 0.5926], ["Si", 0.3518, 0.185, 0.7644], ["O", 0.519, 0.6987, 0.8003], ["Si", 0.3455, 0.0347, 0.6507], ["O", 0.4755, 0.0143, 0.9661], ["Si", 0.5513, 0.8398, 0.8992], ["O", 0.0036, 0.502, 0.9698], ["O", 0.8128, 0.6209, 0.9641], ["O", 0.2474, 0.0124, 0.7673], ["O", 0.3364, 0.1637, 0.969], ["O", 0.8599, 0.1673, 0.5955], ["O", 0.478, 0.4782, 0.8331], ["Nb", 0.4452, 0.8109, 0.7859], ["O", 0.3443, 0.3332, 0.6408], ["O", 0.3736, 0.2448, 0.7966], ["O", 0.7392, 0.1625, 0.8613], ["O", 0.9363, 0.3526, 0.6349], ["Nb", 0.9796, 0.3582, 0.7582], ["O", 0.668, 0.3395, 0.9678], ["O", 0.8585, 0.187, 0.9665], ["O", 0.866, 0.8811, 0.917], ["O", 0.9797, 0.636, 0.6457], ["O", 0.4808, 0.1737, 0.6378], ["Nb", 0.4684, 0.3053, 0.8304], ["O", 0.1617, 0.7847, 0.7349], ["Nb", 0.825, 0.9766, 0.9396], ["O", 0.7385, 0.6676, 0.8483], ["O", 0.7248, 0.9221, 0.7536], ["Nb", 0.8716, 0.4906, 0.6257], ["Nb", 0.002, 0.3691, 0.944], ["O", 0.1382, 0.3441, 0.5964], ["Si", 0.3365, 0.0261, 0.9541], ["O", 0.6822, 0.4571, 0.6394], ["Nb", 0.5328, 0.6888, 0.8411], ["Nb", 0.7543, 0.9252, 0.6711], ["Si", 0.8258, 0.8339, 0.6077], ["Nb", 0.2003, 0.3298, 0.7175], ["O", 0.3353, 0.656, 0.9671], ["O", 0.6727, 0.3511, 0.5941], ["O", 0.769, 0.2533, 0.7556], ["Si", 0.1949, 0.2001, 0.6524], ["O", 0.9695, 0.1798, 0.7703], ["O", 0.0032, 0.6492, 0.8282], ["O", 0.9978, 0.9196, 0.7457], ["O", 0.4743, 0.5057, 0.9669], ["O", 0.9723, 0.9725, 0.5948], ["O", 0.3287, 0.7016, 0.5958], ["Nb", 0.3543, 0.5348, 0.9401], ["Si", 0.7455, 0.471, 0.9457], ["O", 0.622, 0.447, 0.9234], ["O", 0.6845, 0.8321, 0.5939], ["Nb", 0.4982, 0.938, 0.6931], ["O", 0.6595, 0.9654, 0.9196], ["O", 0.6313, 0.8243, 0.8721], ["Si", 0.6006, 0.1321, 0.754], ["O", 0.2614, 0.509, 0.7023], ["O", 0.9994, 0.2386, 0.7221], ["O", 0.8422, 0.469, 0.8749], ["O", 0.1669, 0.4872, 0.9239], ["Nb", 0.2107, 0.63, 0.7265], ["O", 0.3469, 0.0805, 0.9227], ["Nb", 0.4468, 0.28, 0.9091], ["O", 0.8547, 0.4292, 0.9282], ["O", 0.0112, 0.4918, 0.788], ["O", 0.1861, 0.8444, 0.593], ["Nb", 0.8174, 0.5564, 0.8435]]}, "structure_after_r2scan": {"lattice_angstrom": [[9.228, 5.328, 0.0], [-9.228, 5.328, 0.0], [0.0, 0.0, 48.863]], "sites_fractional": [["Si", 0.9976, 0.5039, 0.5598], ["Si", 0.1691, 0.8352, 0.5598], ["Si", 0.9973, 0.9966, 0.5612], ["Si", 0.162, 0.3359, 0.5625], ["Si", 0.3327, 0.669, 0.5614], ["Si", 0.3384, 0.1706, 0.5611], ["Si", 0.5012, 0.4978, 0.5614], ["Si", 0.6667, 0.8326, 0.5599], ["Si", 0.4996, 0.0001, 0.5601], ["Si", 0.6672, 0.3349, 0.5608], ["Si", 0.8319, 0.6672, 0.5606], ["Si", 0.8378, 0.1666, 0.5615], ["C", 0.1673, 0.6675, 0.5474], ["C", 0.3344, 0.0026, 0.5473], ["C", 0.1653, 0.1676, 0.5502], ["C", 0.3327, 0.5005, 0.5501], ["C", 0.5006, 0.833, 0.5479], ["C", 0.5017, 0.3346, 0.547], ["C", 0.6654, 0.6657, 0.5477], ["C", 0.8336, 0.0001, 0.5477], ["C", 0.6691, 0.1668, 0.5493], ["C", 0.8313, 0.502, 0.5475], ["C", 0.0008, 0.8329, 0.5482], ["C", 0.9989, 0.3356, 0.548], ["Si", 0.1669, 0.6667, 0.5092], ["Si", 0.3336, 0.0007, 0.5092], ["Si", 0.1661, 0.1667, 0.5102], ["Si", 0.3329, 0.5, 0.5102], ["Si", 0.5, 0.8329, 0.5093], ["Si", 0.5005, 0.3337, 0.5092], ["Si", 0.6662, 0.6658, 0.5093], ["Si", 0.8334, 0.0002, 0.5093], ["Si", 0.6672, 0.1665, 0.5098], ["Si", 0.8324, 0.5006, 0.5092], ["Si", 0.0002, 0.8331, 0.5094], ["Si", 0.9997, 0.3335, 0.5095], ["C", 0.1667, 0.5, 0.4965], ["C", 0.3333, 0.8333, 0.4965], ["C", 0.1667, 1.0, 0.4965], ["C", 0.3333, 0.3333, 0.4965], ["C", 0.5, 0.6667, 0.4965], ["C", 0.5, 0.1667, 0.4965], ["C", 0.6667, 0.5, 0.4965], ["C", 0.8333, 0.8333, 0.4965], ["C", 0.6667, 1.0, 0.4965], ["C", 0.8333, 0.3333, 0.4965], ["C", 0.0, 0.6667, 0.4965], ["C", 0.0, 0.1667, 0.4965], ["Si", 0.1667, 0.5, 0.4578], ["Si", 0.3333, 0.8333, 0.4578], ["Si", 0.1667, 1.0, 0.4578], ["Si", 0.3333, 0.3333, 0.4578], ["Si", 0.5, 0.6667, 0.4578], ["Si", 0.5, 0.1667, 0.4578], ["Si", 0.6667, 0.5, 0.4578], ["Si", 0.8333, 0.8333, 0.4578], ["Si", 0.6667, 1.0, 0.4578], ["Si", 0.8333, 0.3333, 0.4578], ["Si", 0.0, 0.6667, 0.4578], ["Si", 0.0, 0.1667, 0.4578], ["C", 0.1667, 0.6667, 0.4449], ["C", 0.3333, 0.0, 0.4449], ["C", 0.1667, 0.1667, 0.4449], ["C", 0.3333, 0.5, 0.4449], ["C", 0.5, 0.8333, 0.4449], ["C", 0.5, 0.3333, 0.4449], ["C", 0.6667, 0.6667, 0.4449], ["C", 0.8333, 0.0, 0.4449], ["C", 0.6667, 0.1667, 0.4449], ["C", 0.8333, 0.5, 0.4449], ["C", 0.0, 0.8333, 0.4449], ["C", 0.0, 0.3333, 0.4449], ["Si", 0.1667, 0.6667, 0.4062], ["Si", 0.3333, 0.0, 0.4062], ["Si", 0.1667, 0.1667, 0.4062], ["Si", 0.3333, 0.5, 0.4062], ["Si", 0.5, 0.8333, 0.4062], ["Si", 0.5, 0.3333, 0.4062], ["Si", 0.6667, 0.6667, 0.4062], ["Si", 0.8333, 0.0, 0.4062], ["Si", 0.6667, 0.1667, 0.4062], ["Si", 0.8333, 0.5, 0.4062], ["Si", 0.0, 0.8333, 0.4062], ["Si", 0.0, 0.3333, 0.4062], ["C", 1.0, 0.5, 0.3935], ["C", 0.1667, 0.8333, 0.3935], ["C", 0.0, 0.0, 0.3935], ["C", 0.1667, 0.3333, 0.3935], ["C", 0.3333, 0.6667, 0.3935], ["C", 0.3333, 0.1667, 0.3935], ["C", 0.5, 0.5, 0.3935], ["C", 0.6667, 0.8333, 0.3935], ["C", 0.5, 1.0, 0.3935], ["C", 0.6667, 0.3333, 0.3935], ["C", 0.8333, 0.6667, 0.3935], ["C", 0.8333, 0.1667, 0.3935], ["Si", 1.0, 0.5, 0.3547], ["Si", 0.1667, 0.8333, 0.3547], ["Si", 0.0, 0.0, 0.3547], ["Si", 0.1667, 0.3333, 0.3547], ["Si", 0.3333, 0.6667, 0.3547], ["Si", 0.3333, 0.1667, 0.3547], ["Si", 0.5, 0.5, 0.3547], ["Si", 0.6667, 0.8333, 0.3547], ["Si", 0.5, 1.0, 0.3547], ["Si", 0.6667, 0.3333, 0.3547], ["Si", 0.8333, 0.6667, 0.3547], ["Si", 0.8333, 0.1667, 0.3547], ["C", 0.1667, 0.6667, 0.3418], ["C", 0.3333, 0.0, 0.3418], ["C", 0.1667, 0.1667, 0.3418], ["C", 0.3333, 0.5, 0.3418], ["C", 0.5, 0.8333, 0.3418], ["C", 0.5, 0.3333, 0.3418], ["C", 0.6667, 0.6667, 0.3418], ["C", 0.8333, 0.0, 0.3418], ["C", 0.6667, 0.1667, 0.3418], ["C", 0.8333, 0.5, 0.3418], ["C", 0.0, 0.8333, 0.3418], ["C", 0.0, 0.3333, 0.3418], ["H", 0.1667, 0.6667, 0.3199], ["H", 0.3333, 0.0, 0.3199], ["H", 0.1667, 0.1667, 0.3199], ["H", 0.3333, 0.5, 0.3199], ["H", 0.5, 0.8333, 0.3199], ["H", 0.5, 0.3333, 0.3199], ["H", 0.6667, 0.6667, 0.3199], ["H", 0.8333, 0.0, 0.3199], ["H", 0.6667, 0.1667, 0.3199], ["H", 0.8333, 0.5, 0.3199], ["H", 0.0, 0.8333, 0.3199], ["H", 0.0, 0.3333, 0.3199], ["Si", 0.0026, 0.5017, 0.0031], ["Si", 0.169, 0.838, 0.9993], ["Si", 0.9976, 0.0022, 0.9988], ["Si", 0.1654, 0.3356, 0.0006], ["Si", 0.333, 0.6647, 0.9998], ["Si", 0.3337, 0.1682, 0.0018], ["Si", 0.495, 0.4988, 0.0], ["Si", 0.6692, 0.8369, 0.9986], ["Si", 0.4965, 0.0008, 0.9996], ["Si", 0.6659, 0.3319, 0.0012], ["Si", 0.8291, 0.6565, 0.9973], ["Si", 0.8366, 0.1706, 0.0008], ["C", 0.1698, 0.6719, 0.0127], ["C", 0.3327, 0.0009, 0.0141], ["C", 0.1651, 0.1673, 0.0123], ["C", 0.3318, 0.4998, 0.0137], ["C", 0.5004, 0.8343, 0.0113], ["C", 0.5004, 0.3354, 0.0132], ["C", 0.6669, 0.6665, 0.0107], ["C", 0.8331, 0.0014, 0.0129], ["C", 0.6656, 0.1649, 0.0124], ["C", 0.8329, 0.4988, 0.0136], ["C", 0.9962, 0.8306, 0.01], ["C", 0.0008, 0.3342, 0.0145], ["Si", 0.1679, 0.6684, 0.0515], ["Si", 0.3331, 0.9997, 0.052], ["Si", 0.1659, 0.1667, 0.0514], ["Si", 0.3329, 0.4998, 0.0518], ["Si", 0.5002, 0.8336, 0.0509], ["Si", 0.5, 0.3339, 0.0517], ["Si", 0.6671, 0.6668, 0.0506], ["Si", 0.8331, 0.0, 0.0514], ["Si", 0.6662, 0.1658, 0.0514], ["Si", 0.8329, 0.5001, 0.0519], ["Si", 0.9987, 0.8322, 0.0504], ["Si", 0.0002, 0.333, 0.0523], ["C", 0.1667, 0.5, 0.0643], ["C", 0.3333, 0.8333, 0.0643], ["C", 0.1667, 1.0, 0.0643], ["C", 0.3333, 0.3333, 0.0643], ["C", 0.5, 0.6667, 0.0643], ["C", 0.5, 0.1667, 0.0643], ["C", 0.6667, 0.5, 0.0643], ["C", 0.8333, 0.8333, 0.0643], ["C", 0.6667, 1.0, 0.0643], ["C", 0.8333, 0.3333, 0.0643], ["C", 0.0, 0.6667, 0.0643], ["C", 0.0, 0.1667, 0.0643], ["Si", 0.1667, 0.5, 0.1031], ["Si", 0.3333, 0.8333, 0.1031], ["Si", 0.1667, 1.0, 0.1031], ["Si", 0.3333, 0.3333, 0.1031], ["Si", 0.5, 0.6667, 0.1031], ["Si", 0.5, 0.1667, 0.1031], ["Si", 0.6667, 0.5, 0.1031], ["Si", 0.8333, 0.8333, 0.1031], ["Si", 0.6667, 1.0, 0.1031], ["Si", 0.8333, 0.3333, 0.1031], ["Si", 0.0, 0.6667, 0.1031], ["Si", 0.0, 0.1667, 0.1031], ["C", 0.1667, 0.6667, 0.116], ["C", 0.3333, 0.0, 0.116], ["C", 0.1667, 0.1667, 0.116], ["C", 0.3333, 0.5, 0.116], ["C", 0.5, 0.8333, 0.116], ["C", 0.5, 0.3333, 0.116], ["C", 0.6667, 0.6667, 0.116], ["C", 0.8333, 0.0, 0.116], ["C", 0.6667, 0.1667, 0.116], ["C", 0.8333, 0.5, 0.116], ["C", 0.0, 0.8333, 0.116], ["C", 0.0, 0.3333, 0.116], ["Si", 0.1667, 0.6667, 0.1546], ["Si", 0.3333, 0.0, 0.1546], ["Si", 0.1667, 0.1667, 0.1546], ["Si", 0.3333, 0.5, 0.1546], ["Si", 0.5, 0.8333, 0.1546], ["Si", 0.5, 0.3333, 0.1546], ["Si", 0.6667, 0.6667, 0.1546], ["Si", 0.8333, 0.0, 0.1546], ["Si", 0.6667, 0.1667, 0.1546], ["Si", 0.8333, 0.5, 0.1546], ["Si", 0.0, 0.8333, 0.1546], ["Si", 0.0, 0.3333, 0.1546], ["C", 1.0, 0.5, 0.1674], ["C", 0.1667, 0.8333, 0.1674], ["C", 0.0, 0.0, 0.1674], ["C", 0.1667, 0.3333, 0.1674], ["C", 0.3333, 0.6667, 0.1674], ["C", 0.3333, 0.1667, 0.1674], ["C", 0.5, 0.5, 0.1674], ["C", 0.6667, 0.8333, 0.1674], ["C", 0.5, 1.0, 0.1674], ["C", 0.6667, 0.3333, 0.1674], ["C", 0.8333, 0.6667, 0.1674], ["C", 0.8333, 0.1667, 0.1674], ["Si", 1.0, 0.5, 0.2061], ["Si", 0.1667, 0.8333, 0.2061], ["Si", 0.0, 0.0, 0.2061], ["Si", 0.1667, 0.3333, 0.2061], ["Si", 0.3333, 0.6667, 0.2061], ["Si", 0.3333, 0.1667, 0.2061], ["Si", 0.5, 0.5, 0.2061], ["Si", 0.6667, 0.8333, 0.2061], ["Si", 0.5, 1.0, 0.2061], ["Si", 0.6667, 0.3333, 0.2061], ["Si", 0.8333, 0.6667, 0.2061], ["Si", 0.8333, 0.1667, 0.2061], ["C", 0.1667, 0.6667, 0.219], ["C", 0.3333, 0.0, 0.219], ["C", 0.1667, 0.1667, 0.219], ["C", 0.3333, 0.5, 0.219], ["C", 0.5, 0.8333, 0.219], ["C", 0.5, 0.3333, 0.219], ["C", 0.6667, 0.6667, 0.219], ["C", 0.8333, 0.0, 0.219], ["C", 0.6667, 0.1667, 0.219], ["C", 0.8333, 0.5, 0.219], ["C", 0.0, 0.8333, 0.219], ["C", 0.0, 0.3333, 0.219], ["H", 0.1667, 0.6667, 0.2409], ["H", 0.3333, 0.0, 0.2409], ["H", 0.1667, 0.1667, 0.2409], ["H", 0.3333, 0.5, 0.2409], ["H", 0.5, 0.8333, 0.2409], ["H", 0.5, 0.3333, 0.2409], ["H", 0.6667, 0.6667, 0.2409], ["H", 0.8333, 0.0, 0.2409], ["H", 0.6667, 0.1667, 0.2409], ["H", 0.8333, 0.5, 0.2409], ["H", 0.0, 0.8333, 0.2409], ["H", 0.0, 0.3333, 0.2409], ["O", 0.6621, 0.3265, 0.8249], ["O", 0.4169, 0.841, 0.8834], ["O", 0.4798, 0.9778, 0.5934], ["Si", 0.9975, 0.2604, 0.6162], ["O", 0.0457, 0.173, 0.638], ["Nb", 0.5068, 0.34, 0.6196], ["O", 0.4854, 0.826, 0.8238], ["O", 0.481, 0.1551, 0.7494], ["O", 0.298, 0.555, 0.8462], ["O", 0.3939, 0.0477, 0.8376], ["O", 0.1985, 0.0339, 0.6465], ["O", 0.982, 0.4358, 0.7249], ["Si", 0.0834, 0.813, 0.7594], ["O", 0.2746, 0.7163, 0.6949], ["O", 0.3636, 0.188, 0.5936], ["O", 0.8023, 0.8334, 0.64], ["Si", 0.07, 0.5982, 0.7974], ["Si", 0.3331, 0.8403, 0.6057], ["O", 0.5147, 0.9586, 0.7752], ["O", 0.2732, 0.2144, 0.744], ["O", 0.1924, 0.8669, 0.9656], ["O", 0.3664, 0.6739, 0.7456], ["O", 0.9859, 0.0124, 0.9655], ["O", 0.2441, 0.6731, 0.7934], ["O", 0.6061, 0.181, 0.9109], ["O", 0.5321, 0.7397, 0.6803], ["O", 0.4513, 0.255, 0.8726], ["O", 0.9025, 0.1817, 0.9174], ["Nb", 0.7469, 0.1723, 0.8945], ["O", 0.466, 0.6642, 0.9172], ["O", 0.508, 0.4847, 0.5947], ["O", 0.6505, 0.002, 0.6682], ["O", 0.53, 0.9641, 0.7219], ["O", 0.0188, 0.7097, 0.7864], ["Nb", 0.4776, 0.9432, 0.85], ["O", 0.8289, 0.6843, 0.5951], ["O", 0.3785, 0.0063, 0.6817], ["O", 0.1613, 0.3502, 0.9667], ["O", 0.6854, 0.8541, 0.965], ["O", 0.1603, 0.3997, 0.7507], ["Nb", 0.8582, 0.9568, 0.744], ["O", 0.1832, 0.1921, 0.6846], ["O", 0.3367, 0.872, 0.6385], ["O", 0.8143, 0.9097, 0.7044], ["O", 0.3427, 0.3462, 0.9195], ["O", 0.9861, 0.5173, 0.5925], ["Si", 0.3366, 0.1374, 0.7638], ["O", 0.4967, 0.6354, 0.797], ["Si", 0.3452, 0.0249, 0.6494], ["O", 0.4737, 0.0062, 0.966], ["Si", 0.5368, 0.7971, 0.8957], ["O", 0.0156, 0.5009, 0.9701], ["O", 0.814, 0.6144, 0.9636], ["O", 0.2222, 0.9677, 0.7683], ["O", 0.3372, 0.1571, 0.9685], ["O", 0.8616, 0.1656, 0.5951], ["O", 0.4706, 0.434, 0.835], ["Nb", 0.4384, 0.7526, 0.779], ["O", 0.3431, 0.3213, 0.6414], ["O", 0.383, 0.2131, 0.7947], ["O", 0.6678, 0.0749, 0.8595], ["O", 0.9411, 0.3473, 0.6352], ["Nb", 0.9503, 0.2983, 0.7553], ["O", 0.6678, 0.3334, 0.9678], ["O", 0.8585, 0.1889, 0.9673], ["O", 0.8675, 0.8698, 0.9177], ["O", 0.9783, 0.6302, 0.6442], ["O", 0.484, 0.1653, 0.6384], ["Nb", 0.4668, 0.2604, 0.8302], ["O", 0.1294, 0.7223, 0.7393], ["Nb", 0.8355, 0.9761, 0.939], ["O", 0.7812, 0.5914, 0.8545], ["O", 0.6827, 0.8509, 0.7578], ["Nb", 0.8704, 0.4799, 0.6252], ["Nb", 0.9942, 0.3637, 0.9437], ["O", 0.1397, 0.3417, 0.596], ["Si", 0.3333, 0.0156, 0.9543], ["O", 0.681, 0.4503, 0.6394], ["Nb", 0.4734, 0.6193, 0.8373], ["Nb", 0.7169, 0.8732, 0.6711], ["Si", 0.8231, 0.8275, 0.607], ["Nb", 0.1798, 0.2774, 0.7176], ["O", 0.3332, 0.6455, 0.9664], ["O", 0.6726, 0.3455, 0.5941], ["O", 0.7398, 0.1862, 0.7492], ["Si", 0.192, 0.1835, 0.6507], ["O", 0.93, 0.1178, 0.7701], ["O", 0.0185, 0.5683, 0.8293], ["O", 0.9636, 0.8575, 0.7493], ["O", 0.4714, 0.4914, 0.9666], ["O", 0.9696, 0.967, 0.5947], ["O", 0.3317, 0.6943, 0.5952], ["Nb", 0.3435, 0.5114, 0.941], ["Si", 0.7494, 0.4628, 0.9455], ["O", 0.6276, 0.4348, 0.9225], ["O", 0.6831, 0.8284, 0.5935], ["Nb", 0.4534, 0.8839, 0.6881], ["O", 0.6645, 0.9485, 0.9089], ["O", 0.5832, 0.7411, 0.8684], ["Si", 0.5699, 0.0692, 0.7492], ["O", 0.2377, 0.4578, 0.7019], ["O", 0.9792, 0.1714, 0.7222], ["O", 0.8347, 0.3534, 0.8752], ["O", 0.1602, 0.4641, 0.9224], ["Nb", 0.1811, 0.5779, 0.7238], ["O", 0.3392, 0.0625, 0.9225], ["Nb", 0.4537, 0.264, 0.9101], ["O", 0.8628, 0.4246, 0.9293], ["O", 0.9774, 0.4371, 0.7833], ["O", 0.1908, 0.8398, 0.5933], ["Nb", 0.8329, 0.4686, 0.8457]]}, "definitions": "The barrier for holes is the channel's valence edge less the insulator's, and that for electrons is the insulator's conduction edge less the channel's. By our own rule, the glass's valence edge passes over one filled level for every 20 anions, which in oxides usually puts it 0.2 to 0.7 eV under the highest, and with nitrogen can put it further. Its conduction edge passes over up to as many empty levels that are spread over fewer than ten atoms.", "run_times": ["r²SCAN and HSE06 on the channel's crystal (8 atoms): 8 s on 16 vCPUs (Intel Xeon).", "melt, quench and vibrations of the glass with PET-MAD, 6 runs (99 atoms): 994 to 1,351 s each on 4 vCPUs (Intel Xeon).", "r²SCAN relaxation of the glass in the DFT code, 6 runs (99 atoms): 236 to 1,451 s each on 16 vCPUs (AMD EPYC, Intel Xeon).", "levels of the glass in the DFT code, once with HSE06 and twice with dielectric-dependent PBE0, 6 runs (99 atoms): 234 to 504 s each on 16 vCPUs (AMD EPYC, Intel Xeon).", "melt and quench of the insulator on the channel with PET-MAD, 10 runs (279 atoms): 1,383 to 2,145 s each on 16 vCPUs (AMD EPYC).", "r²SCAN relaxation of the stack in the DFT code, 10 runs (375 atoms): 219 to 672 s each on 16 vCPUs (AMD EPYC, Intel Xeon)."]}